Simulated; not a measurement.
{"formula": "Ag2V2O7", "space_group": "C2/m", "property": "relaxed structure and formation energy", "method": {"name": "r²SCAN", "program": "dft", "known_error": "On oxides and halides in our tests, it missed measured formation enthalpies by 0.07 eV per atom and volumes by 1% on average. Its competing phases and elements may have used any of our builds. Put on one zero, their energies agreed within 0.13 meV per atom in nine of ten, but about one magnetic run in fifty ended in another state."}, "notes": ["A learned potential took the relaxation's first steps, and DFT finished it. No distortion of lower symmetry was looked for, except any that an order of spins or orbitals brings, so the crystal may be unstable against one.", "The hull is built from a list of measured and predicted phases of these elements, in the same method. Most of those were relaxed by a learned potential and then loosely by DFT, which in a few left the potential's cell as it was.", "In our tests the cohesive energies of 22 transition metals missed by 0.4 eV per atom on average, and a compound carries its elements' errors in proportion.", "A label such as O1 counts that element's sites, in the structure's order.", "The formation energy is relative to fcc Ag, bcc V and O₂ molecules.", "r²SCAN can choose the wrong magnetic order, or give one to a crystal that really has none."], "caution": "Some of these results are doubtful; see the notes after them.", "structure": {"cell": {"a": 6.946, "b": 8.706, "c": 5.022, "beta": 96.55}, "sites": [["Ag", "4g", 0, 0.3104, 0], ["V", "4i", 0.2383, 0, 0.4144], ["O", "2c", 0, 0, 0.5], ["O", "4i", 0.3824, 0, 0.7078], ["O", "8j", 0.2338, 0.3353, 0.766]], "relaxed_in": "r²SCAN", "before_relaxation": {"source": "a calculated one from the Alexandria database", "space_group": "C2/m", "cell": {"a": 6.993, "b": 9.071, "c": 5.106, "beta": 97.44}, "sites": [["Ag", "4g", 0, 0.3126, 0], ["V", "4i", 0.2389, 0, 0.4102], ["O", "2c", 0, 0, 0.5], ["O", "4i", 0.3883, 0, 0.7073], ["O", "8j", 0.239, 0.3386, 0.772]]}}, "values": {"formation_energy_eV_per_atom": -1.599, "energy_above_hull_meV_per_atom": 89, "cohesive_energy_eV_per_atom": 4.78, "band_gap_eV": 0.21, "gap_is_direct": false, "least_direct_gap_eV": 0.38, "density_g_per_cm3": 4.73, "volume_Å3_per_atom": 13.71, "magnetic_order": "antiferromagnetic", "kind_of_order_is_decided_in_this_method": true, "net_moment_μB_per_formula_unit": 0.0, "dimensions_of_bonding": 3, "is_polar": false, "nearest_neighbours_Å": {"V–O": 1.68, "Ag–O": 2.12}, "neighbours": {"Ag": "6 O (2 at 2.12, 2 at 2.30 and 2 at 2.43 Å)", "V": "4 O (1 at 1.68, 2 at 1.72 and 1 at 1.76 Å) [VO₄ tetrahedron, angles 106 to 113°]", "O1": "2 V at 1.76 Å (180° apart)", "O2": "1 V at 1.68 Å and 2 Ag at 2.30 Å", "O3": "1 V at 1.72 Å and 2 Ag at 2.12 and 2.43 Å"}, "shortest_distances_of_other_pairs_Å": {"Ag–Ag": 3.3, "Ag–V": 3.35, "V–V": 3.51}, "lowest_mixture_of_other_formulas": [{"formula": "AgVO3", "space_group": "Cm", "share_of_atoms": 0.909, "formation_energy_eV_per_atom": -1.854, "structure_is_from": "the Materials Project"}, {"formula": "O2", "space_group": "C2/m", "share_of_atoms": 0.091, "formation_energy_eV_per_atom": -0.028, "structure_is_from": "the Materials Project"}], "energy_above_that_mixture_meV_per_atom": 89}, "notes_on_the_results": {"notes": ["Through its 6 O, Ag shares edges with 3 Ag, and corners with 6 V. Through its 4 O, V shares corners with 6 Ag and 1 V (V–O–V 180°).", "Another structure of this formula, one built by analogy with a form of Cu₂V₂O₇, in space group C2/c, lies 36 meV per atom below the crystal. That structure has a formation energy of −1.635 eV per atom and 15.5 Å³ per atom, and is listed with 22 atoms in its primitive cell. On its own mesh of k-points, that structure's gap is 0.6 eV in r²SCAN (a full calculation may find another magnetic order, and a gap that differs by about 1 eV).", "The band gap is indirect, from the zone-boundary point k = (0.5, 0.5, 0) to the zone-boundary point k = (0, 1, 0.5). The least direct gap lies at a point near k = (0.17, 0, 0.46). Here k is in the reciprocal axes of the conventional cell.", "Without a U, the gap in r²SCAN of a compound with moments on an open d shell can be several times too narrow."]}, "run_times": {"relaxation_and_ground_state": ["The learned potential PET-OMat, first guess at the structure, which DFT may not use (11 atoms): 11 s on 4 vCPUs (Intel Xeon).", "r²SCAN single point, 3 runs (11 atoms): from 9 s (192 k-points, light settings) to 18 s (64 k-points, spin-polarised) on 4 vCPUs (AMD EPYC), summing to 37 s.", "r²SCAN single point, 10 runs: from 5 s (11 atoms, 192 k-points, spin-polarised, light settings) to 19 s (22 atoms, 96 k-points, spin-polarised, light settings) on 16 vCPUs (AMD EPYC), summing to 2.0 min.", "r²SCAN relaxation, 3 runs (11 atoms, spin-polarised): from 23 s to 41 s (both of those: 256 k-points, 10 steps) on 16 vCPUs (AMD EPYC), summing to 96 s.", "r²SCAN single point with band energies, 2 runs (11 atoms, 288 k-points, spin-polarised): 20 s (bands at 62 k-points) and 24 s (bands at 222 k-points) on 16 vCPUs (AMD EPYC).", "Together these used 72 vCPU-minutes."]}}